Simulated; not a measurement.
{"material": "amorphous B₀.₉Ti₀.₁O₁.₅₅ on GaN", "family": "amorphous insulators on GaN and silicon carbide", "design": {"channel": "GaN", "host": "B", "guest": "Ti", "share": 0.1, "nitrogen": 0}, "what": "one periodic stack of amorphous B₀.₉Ti₀.₁O₁.₅₅ and GaN(0001), with two interfaces", "formula": "Ga120Ti5B46H18N120O88", "method": "Quenched from the melt with the learned potential PET-MAD, and partly relaxed in r²SCAN with the channel's inner planes held. The barriers use this stack's line-up, HSE06 edges for the channel, and dielectric-dependent PBE0 edges for the vibrating glass. The channel is two mirrored halves, whose backs are capped with hydrogen and face each other across a gap.", "check_against_measurements": {"summary": "Barriers for holes were compared with 18 photoemission values from three groups, mostly of simple oxides on GaN. A change of insulator within one group's values was 0.63 eV off, against 1.03 eV for predicting no change, but among the metal oxides alone it was hardly better than predicting no change. Barriers for electrons failed the same check (1.6 eV off, no better than no change), and oxynitrides, the interface's own dipole and the other properties are unchecked.", "properties": {"barrier for holes": {"bar": "missed, with an error in a change of 0.63 eV, where 0.5 was allowed and predicting no change gives 1.03", "least_change_taken_as_resolved": "0.65 eV"}}, "failed": {"barrier for electrons": "an error in a change of 1.63 eV, against a bar of 0.50 and 1.60 for predicting no change"}}, "caveats": ["The hybrid's gaps of these glasses can miss those of real films by about 2 eV either way. Silica's is 9.9 eV against a measured 8.9 (Afanas'ev and Stesmans, 2000), and MgO's barriers on GaN are 2.3 eV for holes and 0.1 for electrons, against a measured 1.2 and 2.8 (Supardan and colleagues, 2019)."], "caution": "Some of these results are doubtful; see the notes after them.", "quench_ps": 13.8, "barriers_ev": {"electrons": 3.426, "holes": 2.093}, "r2scan_gap_at_one_k_point_ev": 2.3, "largest_force_left_ev_angstrom": 0.679, "structure_from_learned_potential": {"lattice_angstrom": [[9.567, 5.524, 0.0], [-9.567, 5.524, 0.0], [0.0, 0.0, 49.011]], "sites_fractional": [["Ga", 0.0014, 0.4942, 0.5719], ["Ga", 0.1633, 0.8307, 0.5701], ["Ga", 0.9952, 0.9969, 0.5716], ["Ga", 0.1617, 0.3242, 0.5735], ["Ga", 0.3351, 0.6676, 0.5729], ["Ga", 0.3331, 0.1652, 0.5742], ["Ga", 0.4964, 0.4938, 0.5661], ["Ga", 0.6588, 0.83, 0.5734], ["Ga", 0.495, 0.9986, 0.5717], ["Ga", 0.6672, 0.333, 0.5717], ["Ga", 0.8373, 0.6635, 0.5724], ["Ga", 0.8269, 0.1642, 0.5718], ["N", 0.1675, 0.6654, 0.5597], ["N", 0.3282, 0.9986, 0.5586], ["N", 0.1663, 0.1629, 0.5594], ["N", 0.3281, 0.4943, 0.56], ["N", 0.4977, 0.8342, 0.5584], ["N", 0.4988, 0.3292, 0.5575], ["N", 0.6668, 0.6637, 0.5606], ["N", 0.8275, 0.996, 0.5605], ["N", 0.6626, 0.1651, 0.5589], ["N", 0.8362, 0.4967, 0.5589], ["N", 0.9968, 0.8308, 0.5578], ["N", 0.9977, 0.3251, 0.5587], ["Ga", 0.1669, 0.6666, 0.5195], ["Ga", 0.3328, 0.0004, 0.5193], ["Ga", 0.1674, 0.1664, 0.5199], ["Ga", 0.3307, 0.4989, 0.5192], ["Ga", 0.4998, 0.834, 0.5193], ["Ga", 0.4996, 0.3309, 0.5183], ["Ga", 0.6686, 0.668, 0.5194], ["Ga", 0.8328, 0.9998, 0.5199], ["Ga", 0.6661, 0.1664, 0.5193], ["Ga", 0.834, 0.4995, 0.5194], ["Ga", 0.9998, 0.8333, 0.5188], ["Ga", 0.9998, 0.332, 0.5194], ["N", 0.0, 0.5, 0.5064], ["N", 0.1667, 0.8333, 0.5064], ["N", 0.0, 0.0, 0.5064], ["N", 0.1667, 0.3333, 0.5064], ["N", 0.3333, 0.6667, 0.5064], ["N", 0.3333, 0.1667, 0.5064], ["N", 0.5, 0.5, 0.5064], ["N", 0.6667, 0.8333, 0.5064], ["N", 0.5, 0.0, 0.5064], ["N", 0.6667, 0.3333, 0.5064], ["N", 0.8333, 0.6667, 0.5064], ["N", 0.8333, 0.1667, 0.5064], ["Ga", 0.0, 0.5, 0.4665], ["Ga", 0.1667, 0.8333, 0.4665], ["Ga", 0.0, 0.0, 0.4665], ["Ga", 0.1667, 0.3333, 0.4665], ["Ga", 0.3333, 0.6667, 0.4665], ["Ga", 0.3333, 0.1667, 0.4665], ["Ga", 0.5, 0.5, 0.4665], ["Ga", 0.6667, 0.8333, 0.4665], ["Ga", 0.5, 0.0, 0.4665], ["Ga", 0.6667, 0.3333, 0.4665], ["Ga", 0.8333, 0.6667, 0.4665], ["Ga", 0.8333, 0.1667, 0.4665], ["N", 0.1667, 0.6667, 0.4534], ["N", 0.3333, 1.0, 0.4534], ["N", 0.1667, 0.1667, 0.4534], ["N", 0.3333, 0.5, 0.4534], ["N", 0.5, 0.8333, 0.4534], ["N", 0.5, 0.3333, 0.4534], ["N", 0.6667, 0.6667, 0.4534], ["N", 0.8333, 1.0, 0.4534], ["N", 0.6667, 0.1667, 0.4534], ["N", 0.8333, 0.5, 0.4534], ["N", 0.0, 0.8333, 0.4534], ["N", 1.0, 0.3333, 0.4534], ["Ga", 0.1667, 0.6667, 0.4135], ["Ga", 0.3333, 1.0, 0.4135], ["Ga", 0.1667, 0.1667, 0.4135], ["Ga", 0.3333, 0.5, 0.4135], ["Ga", 0.5, 0.8333, 0.4135], ["Ga", 0.5, 0.3333, 0.4135], ["Ga", 0.6667, 0.6667, 0.4135], ["Ga", 0.8333, 1.0, 0.4135], ["Ga", 0.6667, 0.1667, 0.4135], ["Ga", 0.8333, 0.5, 0.4135], ["Ga", 0.0, 0.8333, 0.4135], ["Ga", 1.0, 0.3333, 0.4135], ["N", 0.0, 0.5, 0.4004], ["N", 0.1667, 0.8333, 0.4004], ["N", 0.0, 0.0, 0.4004], ["N", 0.1667, 0.3333, 0.4004], ["N", 0.3333, 0.6667, 0.4004], ["N", 0.3333, 0.1667, 0.4004], ["N", 0.5, 0.5, 0.4004], ["N", 0.6667, 0.8333, 0.4004], ["N", 0.5, 0.0, 0.4004], ["N", 0.6667, 0.3333, 0.4004], ["N", 0.8333, 0.6667, 0.4004], ["N", 0.8333, 0.1667, 0.4004], ["Ga", 0.0, 0.5, 0.3605], ["Ga", 0.1667, 0.8333, 0.3605], ["Ga", 0.0, 0.0, 0.3605], ["Ga", 0.1667, 0.3333, 0.3605], ["Ga", 0.3333, 0.6667, 0.3605], ["Ga", 0.3333, 0.1667, 0.3605], ["Ga", 0.5, 0.5, 0.3605], ["Ga", 0.6667, 0.8333, 0.3605], ["Ga", 0.5, 0.0, 0.3605], ["Ga", 0.6667, 0.3333, 0.3605], ["Ga", 0.8333, 0.6667, 0.3605], ["Ga", 0.8333, 0.1667, 0.3605], ["N", 0.1667, 0.6667, 0.3474], ["N", 0.3333, 1.0, 0.3474], ["N", 0.1667, 0.1667, 0.3474], ["N", 0.3333, 0.5, 0.3474], ["N", 0.5, 0.8333, 0.3474], ["N", 0.5, 0.3333, 0.3474], ["N", 0.6667, 0.6667, 0.3474], ["N", 0.8333, 1.0, 0.3474], ["N", 0.6667, 0.1667, 0.3474], ["N", 0.8333, 0.5, 0.3474], ["N", 0.0, 0.8333, 0.3474], ["N", 1.0, 0.3333, 0.3474], ["H", 0.3333, 1.0, 0.3266], ["H", 0.1667, 0.1667, 0.3266], ["H", 0.3333, 0.5, 0.3266], ["H", 0.5, 0.8333, 0.3266], ["H", 0.6667, 0.6667, 0.3266], ["H", 0.6667, 0.1667, 0.3266], ["H", 0.8333, 0.5, 0.3266], ["H", 0.0, 0.8333, 0.3266], ["H", 1.0, 0.3333, 0.3266], ["Ga", 0.9937, 0.5018, 0.0013], ["Ga", 0.1669, 0.8329, 0.0056], ["Ga", 0.997, 0.9972, 0.9987], ["Ga", 0.1628, 0.3355, 0.0056], ["Ga", 0.3285, 0.677, 0.0007], ["Ga", 0.334, 0.1693, 0.9965], ["Ga", 0.5019, 0.5035, 0.0022], ["Ga", 0.6643, 0.8348, 0.9991], ["Ga", 0.503, 0.0044, 0.9986], ["Ga", 0.6632, 0.3303, 0.9993], ["Ga", 0.8336, 0.6713, 0.9991], ["Ga", 0.8342, 0.1672, 0.9994], ["N", 0.1599, 0.6645, 0.0154], ["N", 0.3336, 0.0033, 0.0119], ["N", 0.1659, 0.1681, 0.0114], ["N", 0.3305, 0.5065, 0.0123], ["N", 0.4992, 0.8367, 0.013], ["N", 0.4961, 0.331, 0.0129], ["N", 0.6669, 0.6707, 0.0134], ["N", 0.8328, 0.0, 0.0126], ["N", 0.6698, 0.1676, 0.0138], ["N", 0.8264, 0.5011, 0.0127], ["N", 0.0017, 0.835, 0.0142], ["N", 0.9984, 0.3375, 0.0141], ["Ga", 0.1658, 0.6655, 0.0545], ["Ga", 0.3354, 0.0021, 0.0527], ["Ga", 0.1668, 0.1648, 0.0526], ["Ga", 0.3342, 0.5022, 0.0534], ["Ga", 0.5012, 0.8349, 0.0526], ["Ga", 0.4998, 0.332, 0.0526], ["Ga", 0.6678, 0.6683, 0.0529], ["Ga", 0.833, 0.9999, 0.0523], ["Ga", 0.6675, 0.1669, 0.0528], ["Ga", 0.8314, 0.5001, 0.0525], ["Ga", 0.9989, 0.8331, 0.0536], ["Ga", 0.9981, 0.3334, 0.0539], ["N", 0.0, 0.5, 0.0661], ["N", 0.1667, 0.8333, 0.0661], ["N", 0.0, 0.0, 0.0661], ["N", 0.1667, 0.3333, 0.0661], ["N", 0.3333, 0.6667, 0.0661], ["N", 0.3333, 0.1667, 0.0661], ["N", 0.5, 0.5, 0.0661], ["N", 0.6667, 0.8333, 0.0661], ["N", 0.5, 0.0, 0.0661], ["N", 0.6667, 0.3333, 0.0661], ["N", 0.8333, 0.6667, 0.0661], ["N", 0.8333, 0.1667, 0.0661], ["Ga", 0.0, 0.5, 0.106], ["Ga", 0.1667, 0.8333, 0.106], ["Ga", 0.0, 0.0, 0.106], ["Ga", 0.1667, 0.3333, 0.106], ["Ga", 0.3333, 0.6667, 0.106], ["Ga", 0.3333, 0.1667, 0.106], ["Ga", 0.5, 0.5, 0.106], ["Ga", 0.6667, 0.8333, 0.106], ["Ga", 0.5, 0.0, 0.106], ["Ga", 0.6667, 0.3333, 0.106], ["Ga", 0.8333, 0.6667, 0.106], ["Ga", 0.8333, 0.1667, 0.106], ["N", 0.1667, 0.6667, 0.119], ["N", 0.3333, 1.0, 0.119], ["N", 0.1667, 0.1667, 0.119], ["N", 0.3333, 0.5, 0.119], ["N", 0.5, 0.8333, 0.119], ["N", 0.5, 0.3333, 0.119], ["N", 0.6667, 0.6667, 0.119], ["N", 0.8333, 1.0, 0.119], ["N", 0.6667, 0.1667, 0.119], ["N", 0.8333, 0.5, 0.119], ["N", 0.0, 0.8333, 0.119], ["N", 1.0, 0.3333, 0.119], ["Ga", 0.1667, 0.6667, 0.159], ["Ga", 0.3333, 1.0, 0.159], ["Ga", 0.1667, 0.1667, 0.159], ["Ga", 0.3333, 0.5, 0.159], ["Ga", 0.5, 0.8333, 0.159], ["Ga", 0.5, 0.3333, 0.159], ["Ga", 0.6667, 0.6667, 0.159], ["Ga", 0.8333, 1.0, 0.159], ["Ga", 0.6667, 0.1667, 0.159], ["Ga", 0.8333, 0.5, 0.159], ["Ga", 0.0, 0.8333, 0.159], ["Ga", 1.0, 0.3333, 0.159], ["N", 0.0, 0.5, 0.172], ["N", 0.1667, 0.8333, 0.172], ["N", 0.0, 0.0, 0.172], ["N", 0.1667, 0.3333, 0.172], ["N", 0.3333, 0.6667, 0.172], ["N", 0.3333, 0.1667, 0.172], ["N", 0.5, 0.5, 0.172], ["N", 0.6667, 0.8333, 0.172], ["N", 0.5, 0.0, 0.172], ["N", 0.6667, 0.3333, 0.172], ["N", 0.8333, 0.6667, 0.172], ["N", 0.8333, 0.1667, 0.172], ["Ga", 0.0, 0.5, 0.212], ["Ga", 0.1667, 0.8333, 0.212], ["Ga", 0.0, 0.0, 0.212], ["Ga", 0.1667, 0.3333, 0.212], ["Ga", 0.3333, 0.6667, 0.212], ["Ga", 0.3333, 0.1667, 0.212], ["Ga", 0.5, 0.5, 0.212], ["Ga", 0.6667, 0.8333, 0.212], ["Ga", 0.5, 0.0, 0.212], ["Ga", 0.6667, 0.3333, 0.212], ["Ga", 0.8333, 0.6667, 0.212], ["Ga", 0.8333, 0.1667, 0.212], ["N", 0.1667, 0.6667, 0.225], ["N", 0.3333, 1.0, 0.225], ["N", 0.1667, 0.1667, 0.225], ["N", 0.3333, 0.5, 0.225], ["N", 0.5, 0.8333, 0.225], ["N", 0.5, 0.3333, 0.225], ["N", 0.6667, 0.6667, 0.225], ["N", 0.8333, 1.0, 0.225], ["N", 0.6667, 0.1667, 0.225], ["N", 0.8333, 0.5, 0.225], ["N", 0.0, 0.8333, 0.225], ["N", 1.0, 0.3333, 0.225], ["H", 0.3333, 1.0, 0.2458], ["H", 0.1667, 0.1667, 0.2458], ["H", 0.3333, 0.5, 0.2458], ["H", 0.5, 0.8333, 0.2458], ["H", 0.6667, 0.6667, 0.2458], ["H", 0.6667, 0.1667, 0.2458], ["H", 0.8333, 0.5, 0.2458], ["H", 0.0, 0.8333, 0.2458], ["H", 1.0, 0.3333, 0.2458], ["O", 0.999, 0.5289, 0.9646], ["Ti", 0.7843, 0.0497, 0.7773], ["B", 0.2215, 0.0582, 0.7171], ["B", 0.4216, 0.906, 0.7263], ["O", 0.3482, 0.3841, 0.7909], ["B", 0.7424, 0.1196, 0.6335], ["B", 0.5951, 0.5124, 0.6639], ["O", 0.0021, 0.4386, 0.7368], ["O", 0.307, 0.2113, 0.8232], ["B", 0.9526, 0.6427, 0.6705], ["B", 0.7248, 0.3784, 0.8533], ["B", 0.1128, 0.571, 0.736], ["O", 0.6152, 0.0146, 0.7905], ["B", 0.1126, 0.9551, 0.6119], ["O", 0.2944, 0.7496, 0.9686], ["B", 0.8617, 0.2334, 0.9405], ["B", 0.7766, 0.8012, 0.9068], ["O", 0.4593, 0.0183, 0.6068], ["O", 0.3769, 0.3426, 0.9288], ["O", 0.6062, 0.3129, 0.8373], ["O", 0.4588, 0.7798, 0.9332], ["O", 0.4205, 0.2959, 0.6085], ["O", 0.6478, 0.5159, 0.9097], ["O", 0.5777, 0.4946, 0.7261], ["O", 0.2208, 0.5988, 0.7188], ["O", 0.3434, 0.5269, 0.8991], ["B", 0.7089, 0.8383, 0.8171], ["Ti", 0.9922, 0.3372, 0.6305], ["O", 0.9242, 0.742, 0.6788], ["O", 0.8719, 0.6517, 0.6084], ["B", 0.7007, 0.7146, 0.8591], ["B", 0.5446, 0.5981, 0.727], ["O", 0.8869, 0.8413, 0.9232], ["O", 0.6587, 0.8361, 0.9621], ["O", 0.2605, 0.2273, 0.6463], ["O", 0.0231, 0.2404, 0.7229], ["O", 0.3991, 0.3097, 0.877], ["B", 0.5272, 0.8966, 0.8052], ["B", 0.8957, 0.4026, 0.6794], ["O", 0.3534, 0.144, 0.725], ["O", 0.6281, 0.6405, 0.6741], ["O", 0.194, 0.8445, 0.7858], ["O", 0.4301, 0.1463, 0.6431], ["O", 0.5868, 0.4119, 0.6811], ["O", 0.5764, 0.8204, 0.8185], ["O", 0.2966, 0.4858, 0.9472], ["B", 0.1158, 0.2076, 0.7332], ["O", 0.1299, 0.2754, 0.6102], ["O", 0.8765, 0.5404, 0.9127], ["O", 0.2225, 0.6249, 0.9252], ["O", 0.6196, 0.0979, 0.643], ["O", 0.3707, 0.6722, 0.6086], ["B", 0.2868, 0.5381, 0.9219], ["O", 0.8362, 0.0975, 0.6483], ["O", 0.6255, 0.8184, 0.6097], ["O", 0.8071, 0.9338, 0.7996], ["O", 0.9945, 0.958, 0.6087], ["B", 0.3631, 0.6629, 0.7175], ["B", 0.212, 0.7935, 0.7615], ["O", 0.9638, 0.3379, 0.9239], ["O", 0.5342, 0.0445, 0.9626], ["O", 0.663, 0.3672, 0.608], ["O", 0.8531, 0.4309, 0.8411], ["O", 0.8914, 0.3062, 0.6974], ["O", 0.7251, 0.1732, 0.9326], ["O", 0.388, 0.8469, 0.806], ["B", 0.6185, 0.3239, 0.8093], ["O", 0.4923, 0.7099, 0.649], ["O", 0.9923, 0.9649, 0.9628], ["O", 0.3201, 0.0043, 0.8214], ["O", 0.9468, 0.006, 0.6747], ["Ti", 0.4854, 0.4796, 0.8914], ["B", 0.9749, 0.3308, 0.7194], ["B", 0.3044, 0.0994, 0.8359], ["B", 0.2352, 0.3564, 0.7755], ["O", 0.3186, 0.1524, 0.9595], ["O", 0.5096, 0.3062, 0.7939], ["B", 0.1809, 0.2814, 0.6374], ["Ti", 0.9821, 0.8994, 0.6982], ["B", 0.3315, 0.7304, 0.9438], ["O", 0.5767, 0.4835, 0.6366], ["O", 0.4984, 0.4897, 0.9656], ["O", 0.1667, 0.9338, 0.7042], ["O", 0.9238, 0.5331, 0.6875], ["B", 0.5938, 0.8049, 0.938], ["O", 0.7092, 0.389, 0.8802], ["O", 0.1181, 0.0959, 0.7206], ["O", 0.7936, 0.785, 0.8795], ["O", 0.8599, 0.8347, 0.726], ["O", 0.2427, 0.0715, 0.6097], ["O", 0.6992, 0.8802, 0.671], ["O", 0.0453, 0.4768, 0.607], ["B", 0.3875, 0.2977, 0.8027], ["O", 0.9287, 0.2272, 0.7807], ["O", 0.4447, 0.8053, 0.7151], ["B", 0.4818, 0.1545, 0.7206], ["B", 0.8613, 0.4107, 0.8136], ["O", 0.501, 0.0418, 0.7178], ["B", 0.6086, 0.7457, 0.664], ["O", 0.1269, 0.3414, 0.6541], ["B", 0.3013, 0.9016, 0.8042], ["O", 0.7445, 0.3609, 0.7974], ["O", 0.7453, 0.7629, 0.8332], ["B", 0.5592, 0.3801, 0.6188], ["O", 0.7648, 0.9659, 0.7447], ["B", 0.6357, 0.1699, 0.9531], ["B", 0.9918, 0.7047, 0.6217], ["O", 0.5751, 0.596, 0.8631], ["B", 0.5021, 0.0893, 0.6305], ["O", 0.1169, 0.8277, 0.6105], ["B", 0.3363, 0.1825, 0.6298], ["O", 0.6642, 0.2978, 0.963], ["O", 0.3313, 0.8777, 0.7474], ["O", 0.2833, 0.0759, 0.8634], ["O", 0.6492, 0.7857, 0.9144], ["O", 0.2044, 0.2648, 0.7544], ["B", 0.4959, 0.7365, 0.6215], ["O", 0.8514, 0.7107, 0.9632], ["O", 0.0143, 0.6582, 0.6455], ["B", 0.3328, 0.1709, 0.884], ["O", 0.1619, 0.4216, 0.7816], ["Ti", 0.0069, 0.5148, 0.9297], ["B", 0.907, 0.8384, 0.9509], ["B", 0.8264, 0.9927, 0.665], ["B", 0.3927, 0.4384, 0.9485], ["B", 0.7459, 0.4834, 0.9014], ["O", 0.9864, 0.4412, 0.8031], ["O", 0.9026, 0.2042, 0.9646], ["O", 0.8128, 0.1923, 0.6094], ["B", 0.3384, 0.2023, 0.9339], ["O", 0.6246, 0.7202, 0.7408], ["O", 0.1091, 0.6663, 0.753], ["O", 0.4178, 0.5753, 0.7172], ["O", 0.3179, 0.1248, 0.9106], ["B", 0.7497, 0.8397, 0.7371], ["B", 0.0226, 0.3624, 0.7876], ["O", 0.5912, 0.2872, 0.7186], ["O", 0.8806, 0.3699, 0.6526], ["B", 0.5833, 0.4005, 0.709]]}, "structure_after_r2scan": {"lattice_angstrom": [[9.567, 5.524, 0.0], [-9.567, 5.524, 0.0], [0.0, 0.0, 49.011]], "sites_fractional": [["Ga", 0.0022, 0.4976, 0.5716], ["Ga", 0.1655, 0.8322, 0.5692], ["Ga", 0.996, 0.999, 0.5712], ["Ga", 0.1664, 0.3296, 0.5723], ["Ga", 0.3365, 0.6685, 0.5733], ["Ga", 0.3322, 0.1628, 0.5698], ["Ga", 0.4982, 0.4941, 0.5733], ["Ga", 0.6593, 0.8293, 0.5736], ["Ga", 0.4989, 0.0027, 0.5717], ["Ga", 0.6664, 0.3368, 0.5735], ["Ga", 0.8403, 0.6653, 0.5724], ["Ga", 0.8298, 0.1696, 0.5721], ["N", 0.1693, 0.6675, 0.5594], ["N", 0.3305, 0.9974, 0.5579], ["N", 0.1656, 0.1644, 0.5585], ["N", 0.3333, 0.4984, 0.5602], ["N", 0.4996, 0.8371, 0.5587], ["N", 0.4973, 0.3286, 0.5585], ["N", 0.6686, 0.6639, 0.5612], ["N", 0.8283, 0.999, 0.561], ["N", 0.6656, 0.1705, 0.5592], ["N", 0.836, 0.4979, 0.5589], ["N", 0.9993, 0.8342, 0.5577], ["N", 0.0001, 0.3289, 0.5588], ["Ga", 0.1674, 0.6665, 0.5194], ["Ga", 0.3334, 0.0, 0.5186], ["Ga", 0.1667, 0.1668, 0.5191], ["Ga", 0.3335, 0.4997, 0.5201], ["Ga", 0.4999, 0.8341, 0.5195], ["Ga", 0.5003, 0.3329, 0.5192], ["Ga", 0.667, 0.6662, 0.5205], ["Ga", 0.8321, 0.9998, 0.5201], ["Ga", 0.6665, 0.1679, 0.5197], ["Ga", 0.8336, 0.4995, 0.5196], ["Ga", 0.9993, 0.8331, 0.5187], ["Ga", 0.0002, 0.3326, 0.5194], ["N", 0.0, 0.5, 0.5064], ["N", 0.1667, 0.8333, 0.5064], ["N", 0.0, 0.0, 0.5064], ["N", 0.1667, 0.3333, 0.5064], ["N", 0.3333, 0.6667, 0.5064], ["N", 0.3333, 0.1667, 0.5064], ["N", 0.5, 0.5, 0.5064], ["N", 0.6667, 0.8333, 0.5064], ["N", 0.5, 0.0, 0.5064], ["N", 0.6667, 0.3333, 0.5064], ["N", 0.8333, 0.6667, 0.5064], ["N", 0.8333, 0.1667, 0.5064], ["Ga", 0.0, 0.5, 0.4665], ["Ga", 0.1667, 0.8333, 0.4665], ["Ga", 0.0, 0.0, 0.4665], ["Ga", 0.1667, 0.3333, 0.4665], ["Ga", 0.3333, 0.6667, 0.4665], ["Ga", 0.3333, 0.1667, 0.4665], ["Ga", 0.5, 0.5, 0.4665], ["Ga", 0.6667, 0.8333, 0.4665], ["Ga", 0.5, 0.0, 0.4665], ["Ga", 0.6667, 0.3333, 0.4665], ["Ga", 0.8333, 0.6667, 0.4665], ["Ga", 0.8333, 0.1667, 0.4665], ["N", 0.1667, 0.6667, 0.4534], ["N", 0.3333, 1.0, 0.4534], ["N", 0.1667, 0.1667, 0.4534], ["N", 0.3333, 0.5, 0.4534], ["N", 0.5, 0.8333, 0.4534], ["N", 0.5, 0.3333, 0.4534], ["N", 0.6667, 0.6667, 0.4534], ["N", 0.8333, 1.0, 0.4534], ["N", 0.6667, 0.1667, 0.4534], ["N", 0.8333, 0.5, 0.4534], ["N", 0.0, 0.8333, 0.4534], ["N", 1.0, 0.3333, 0.4534], ["Ga", 0.1667, 0.6667, 0.4135], ["Ga", 0.3333, 1.0, 0.4135], ["Ga", 0.1667, 0.1667, 0.4135], ["Ga", 0.3333, 0.5, 0.4135], ["Ga", 0.5, 0.8333, 0.4135], ["Ga", 0.5, 0.3333, 0.4135], ["Ga", 0.6667, 0.6667, 0.4135], ["Ga", 0.8333, 1.0, 0.4135], ["Ga", 0.6667, 0.1667, 0.4135], ["Ga", 0.8333, 0.5, 0.4135], ["Ga", 0.0, 0.8333, 0.4135], ["Ga", 1.0, 0.3333, 0.4135], ["N", 0.0, 0.5, 0.4004], ["N", 0.1667, 0.8333, 0.4004], ["N", 0.0, 0.0, 0.4004], ["N", 0.1667, 0.3333, 0.4004], ["N", 0.3333, 0.6667, 0.4004], ["N", 0.3333, 0.1667, 0.4004], ["N", 0.5, 0.5, 0.4004], ["N", 0.6667, 0.8333, 0.4004], ["N", 0.5, 0.0, 0.4004], ["N", 0.6667, 0.3333, 0.4004], ["N", 0.8333, 0.6667, 0.4004], ["N", 0.8333, 0.1667, 0.4004], ["Ga", 0.0, 0.5, 0.3605], ["Ga", 0.1667, 0.8333, 0.3605], ["Ga", 0.0, 0.0, 0.3605], ["Ga", 0.1667, 0.3333, 0.3605], ["Ga", 0.3333, 0.6667, 0.3605], ["Ga", 0.3333, 0.1667, 0.3605], ["Ga", 0.5, 0.5, 0.3605], ["Ga", 0.6667, 0.8333, 0.3605], ["Ga", 0.5, 0.0, 0.3605], ["Ga", 0.6667, 0.3333, 0.3605], ["Ga", 0.8333, 0.6667, 0.3605], ["Ga", 0.8333, 0.1667, 0.3605], ["N", 0.1667, 0.6667, 0.3474], ["N", 0.3333, 1.0, 0.3474], ["N", 0.1667, 0.1667, 0.3474], ["N", 0.3333, 0.5, 0.3474], ["N", 0.5, 0.8333, 0.3474], ["N", 0.5, 0.3333, 0.3474], ["N", 0.6667, 0.6667, 0.3474], ["N", 0.8333, 1.0, 0.3474], ["N", 0.6667, 0.1667, 0.3474], ["N", 0.8333, 0.5, 0.3474], ["N", 0.0, 0.8333, 0.3474], ["N", 1.0, 0.3333, 0.3474], ["H", 0.3333, 1.0, 0.3266], ["H", 0.1667, 0.1667, 0.3266], ["H", 0.3333, 0.5, 0.3266], ["H", 0.5, 0.8333, 0.3266], ["H", 0.6667, 0.6667, 0.3266], ["H", 0.6667, 0.1667, 0.3266], ["H", 0.8333, 0.5, 0.3266], ["H", 0.0, 0.8333, 0.3266], ["H", 1.0, 0.3333, 0.3266], ["Ga", 0.996, 0.5006, 0.0008], ["Ga", 0.1669, 0.834, 0.0056], ["Ga", 0.9976, 0.9965, 0.9985], ["Ga", 0.1641, 0.3348, 0.0044], ["Ga", 0.3304, 0.6748, 0.0004], ["Ga", 0.3346, 0.167, 0.9988], ["Ga", 0.5037, 0.5027, 0.002], ["Ga", 0.6658, 0.8333, 0.9988], ["Ga", 0.5046, 0.003, 0.999], ["Ga", 0.6633, 0.3282, 0.9992], ["Ga", 0.8353, 0.6703, 0.9992], ["Ga", 0.8353, 0.1656, 0.9999], ["N", 0.1621, 0.6654, 0.0147], ["N", 0.3358, 0.001, 0.0129], ["N", 0.1657, 0.1673, 0.0119], ["N", 0.3322, 0.5049, 0.0122], ["N", 0.5007, 0.8351, 0.0129], ["N", 0.4982, 0.3313, 0.0134], ["N", 0.6687, 0.6694, 0.0134], ["N", 0.8333, 0.9982, 0.0127], ["N", 0.671, 0.1669, 0.014], ["N", 0.8283, 0.4994, 0.0123], ["N", 0.0023, 0.8351, 0.0145], ["N", 0.0001, 0.3365, 0.014], ["Ga", 0.1658, 0.6655, 0.054], ["Ga", 0.3355, 0.0013, 0.0531], ["Ga", 0.1663, 0.1651, 0.0527], ["Ga", 0.3342, 0.5017, 0.0531], ["Ga", 0.5014, 0.8346, 0.0525], ["Ga", 0.5003, 0.3324, 0.0528], ["Ga", 0.668, 0.6682, 0.0528], ["Ga", 0.8329, 0.9995, 0.0523], ["Ga", 0.6676, 0.1669, 0.0529], ["Ga", 0.8316, 0.4999, 0.0523], ["Ga", 0.999, 0.8333, 0.0537], ["Ga", 0.9986, 0.3333, 0.0536], ["N", 0.0, 0.5, 0.0661], ["N", 0.1667, 0.8333, 0.0661], ["N", 0.0, 0.0, 0.0661], ["N", 0.1667, 0.3333, 0.0661], ["N", 0.3333, 0.6667, 0.0661], ["N", 0.3333, 0.1667, 0.0661], ["N", 0.5, 0.5, 0.0661], ["N", 0.6667, 0.8333, 0.0661], ["N", 0.5, 0.0, 0.0661], ["N", 0.6667, 0.3333, 0.0661], ["N", 0.8333, 0.6667, 0.0661], ["N", 0.8333, 0.1667, 0.0661], ["Ga", 0.0, 0.5, 0.106], ["Ga", 0.1667, 0.8333, 0.106], ["Ga", 0.0, 0.0, 0.106], ["Ga", 0.1667, 0.3333, 0.106], ["Ga", 0.3333, 0.6667, 0.106], ["Ga", 0.3333, 0.1667, 0.106], ["Ga", 0.5, 0.5, 0.106], ["Ga", 0.6667, 0.8333, 0.106], ["Ga", 0.5, 0.0, 0.106], ["Ga", 0.6667, 0.3333, 0.106], ["Ga", 0.8333, 0.6667, 0.106], ["Ga", 0.8333, 0.1667, 0.106], ["N", 0.1667, 0.6667, 0.119], ["N", 0.3333, 1.0, 0.119], ["N", 0.1667, 0.1667, 0.119], ["N", 0.3333, 0.5, 0.119], ["N", 0.5, 0.8333, 0.119], ["N", 0.5, 0.3333, 0.119], ["N", 0.6667, 0.6667, 0.119], ["N", 0.8333, 1.0, 0.119], ["N", 0.6667, 0.1667, 0.119], ["N", 0.8333, 0.5, 0.119], ["N", 0.0, 0.8333, 0.119], ["N", 1.0, 0.3333, 0.119], ["Ga", 0.1667, 0.6667, 0.159], ["Ga", 0.3333, 1.0, 0.159], ["Ga", 0.1667, 0.1667, 0.159], ["Ga", 0.3333, 0.5, 0.159], ["Ga", 0.5, 0.8333, 0.159], ["Ga", 0.5, 0.3333, 0.159], ["Ga", 0.6667, 0.6667, 0.159], ["Ga", 0.8333, 1.0, 0.159], ["Ga", 0.6667, 0.1667, 0.159], ["Ga", 0.8333, 0.5, 0.159], ["Ga", 0.0, 0.8333, 0.159], ["Ga", 1.0, 0.3333, 0.159], ["N", 0.0, 0.5, 0.172], ["N", 0.1667, 0.8333, 0.172], ["N", 0.0, 0.0, 0.172], ["N", 0.1667, 0.3333, 0.172], ["N", 0.3333, 0.6667, 0.172], ["N", 0.3333, 0.1667, 0.172], ["N", 0.5, 0.5, 0.172], ["N", 0.6667, 0.8333, 0.172], ["N", 0.5, 0.0, 0.172], ["N", 0.6667, 0.3333, 0.172], ["N", 0.8333, 0.6667, 0.172], ["N", 0.8333, 0.1667, 0.172], ["Ga", 0.0, 0.5, 0.212], ["Ga", 0.1667, 0.8333, 0.212], ["Ga", 0.0, 0.0, 0.212], ["Ga", 0.1667, 0.3333, 0.212], ["Ga", 0.3333, 0.6667, 0.212], ["Ga", 0.3333, 0.1667, 0.212], ["Ga", 0.5, 0.5, 0.212], ["Ga", 0.6667, 0.8333, 0.212], ["Ga", 0.5, 0.0, 0.212], ["Ga", 0.6667, 0.3333, 0.212], ["Ga", 0.8333, 0.6667, 0.212], ["Ga", 0.8333, 0.1667, 0.212], ["N", 0.1667, 0.6667, 0.225], ["N", 0.3333, 1.0, 0.225], ["N", 0.1667, 0.1667, 0.225], ["N", 0.3333, 0.5, 0.225], ["N", 0.5, 0.8333, 0.225], ["N", 0.5, 0.3333, 0.225], ["N", 0.6667, 0.6667, 0.225], ["N", 0.8333, 1.0, 0.225], ["N", 0.6667, 0.1667, 0.225], ["N", 0.8333, 0.5, 0.225], ["N", 0.0, 0.8333, 0.225], ["N", 1.0, 0.3333, 0.225], ["H", 0.3333, 1.0, 0.2458], ["H", 0.1667, 0.1667, 0.2458], ["H", 0.3333, 0.5, 0.2458], ["H", 0.5, 0.8333, 0.2458], ["H", 0.6667, 0.6667, 0.2458], ["H", 0.6667, 0.1667, 0.2458], ["H", 0.8333, 0.5, 0.2458], ["H", 0.0, 0.8333, 0.2458], ["H", 1.0, 0.3333, 0.2458], ["O", 0.0074, 0.5103, 0.9639], ["Ti", 0.8363, 0.0565, 0.788], ["B", 0.2283, 0.1157, 0.713], ["B", 0.4174, 0.9571, 0.734], ["O", 0.341, 0.3112, 0.8019], ["B", 0.7586, 0.1457, 0.6336], ["B", 0.6428, 0.5578, 0.6698], ["O", 0.0026, 0.4814, 0.7401], ["O", 0.331, 0.1303, 0.8278], ["B", 0.9948, 0.6642, 0.6703], ["B", 0.7498, 0.361, 0.8557], ["B", 0.1152, 0.6105, 0.7434], ["O", 0.6546, 0.0014, 0.7956], ["B", 0.1357, 0.9814, 0.6106], ["O", 0.2994, 0.7265, 0.9664], ["B", 0.8609, 0.2222, 0.9407], ["B", 0.7908, 0.7769, 0.907], ["O", 0.4785, 0.0468, 0.6063], ["O", 0.3954, 0.319, 0.9308], ["O", 0.6345, 0.281, 0.8398], ["O", 0.47, 0.7503, 0.9331], ["O", 0.4885, 0.4386, 0.6089], ["O", 0.6584, 0.4866, 0.9117], ["O", 0.6104, 0.5571, 0.7326], ["O", 0.2408, 0.6354, 0.733], ["O", 0.3618, 0.4977, 0.9002], ["B", 0.7318, 0.8066, 0.8185], ["Ti", 0.0106, 0.3584, 0.63], ["O", 0.9424, 0.7443, 0.6792], ["O", 0.9018, 0.6694, 0.6073], ["B", 0.7133, 0.6731, 0.8598], ["B", 0.5785, 0.6606, 0.7351], ["O", 0.9055, 0.8329, 0.9228], ["O", 0.6728, 0.826, 0.962], ["O", 0.2826, 0.2549, 0.6448], ["O", 0.059, 0.3044, 0.7408], ["O", 0.4102, 0.2662, 0.8798], ["B", 0.5582, 0.8666, 0.8025], ["B", 0.9577, 0.4328, 0.6817], ["O", 0.3626, 0.2028, 0.72], ["O", 0.6574, 0.6845, 0.6777], ["O", 0.2271, 0.8552, 0.7943], ["O", 0.4513, 0.1798, 0.6418], ["O", 0.6199, 0.4602, 0.6891], ["O", 0.5968, 0.7793, 0.8147], ["O", 0.29, 0.4456, 0.947], ["B", 0.1247, 0.2286, 0.7411], ["O", 0.1398, 0.2891, 0.6095], ["O", 0.896, 0.5336, 0.913], ["O", 0.2347, 0.5965, 0.9239], ["O", 0.6378, 0.1301, 0.643], ["O", 0.3703, 0.6808, 0.6094], ["B", 0.2946, 0.5058, 0.9217], ["O", 0.8474, 0.117, 0.6484], ["O", 0.6259, 0.8168, 0.61], ["O", 0.8432, 0.9224, 0.8073], ["O", 0.0179, 0.9828, 0.6086], ["B", 0.382, 0.7145, 0.7304], ["B", 0.2105, 0.8292, 0.7668], ["O", 0.9668, 0.3199, 0.9237], ["O", 0.5399, 0.0318, 0.9629], ["O", 0.6745, 0.3861, 0.6091], ["O", 0.8794, 0.4338, 0.8437], ["O", 0.9676, 0.3456, 0.7001], ["O", 0.7259, 0.1726, 0.9327], ["O", 0.4194, 0.8172, 0.7971], ["B", 0.6452, 0.3009, 0.8119], ["O", 0.4947, 0.7031, 0.6493], ["O", 0.9957, 0.962, 0.9628], ["O", 0.3849, 0.9453, 0.8314], ["O", 0.9284, 0.997, 0.6746], ["Ti", 0.4966, 0.4413, 0.8924], ["B", 0.011, 0.377, 0.7265], ["B", 0.3531, 0.0386, 0.8427], ["B", 0.2414, 0.3135, 0.7864], ["O", 0.3143, 0.1322, 0.9627], ["O", 0.5269, 0.266, 0.7977], ["B", 0.2012, 0.3083, 0.6355], ["Ti", 0.9867, 0.9044, 0.6964], ["B", 0.3415, 0.7038, 0.9425], ["O", 0.6633, 0.5321, 0.6437], ["O", 0.5064, 0.4872, 0.9654], ["O", 0.1801, 0.9943, 0.6987], ["O", 0.9978, 0.5689, 0.6876], ["B", 0.6073, 0.7828, 0.938], ["O", 0.7282, 0.3657, 0.8826], ["O", 0.1275, 0.1525, 0.7193], ["O", 0.8035, 0.7479, 0.8803], ["O", 0.8919, 0.8525, 0.728], ["O", 0.2689, 0.1045, 0.6085], ["O", 0.6816, 0.906, 0.6686], ["O", 0.0548, 0.4946, 0.6067], ["B", 0.3992, 0.2327, 0.809], ["O", 0.9608, 0.2275, 0.8004], ["O", 0.4535, 0.8574, 0.7279], ["B", 0.4875, 0.2065, 0.7246], ["B", 0.8923, 0.4199, 0.816], ["O", 0.5029, 0.091, 0.7252], ["B", 0.6124, 0.7642, 0.6648], ["O", 0.1562, 0.3744, 0.6523], ["B", 0.3442, 0.8745, 0.8074], ["O", 0.7747, 0.3614, 0.7998], ["O", 0.7569, 0.7202, 0.8339], ["B", 0.6106, 0.4521, 0.6207], ["O", 0.8577, 0.0143, 0.7533], ["B", 0.6332, 0.1608, 0.9533], ["B", 0.0201, 0.7292, 0.621], ["O", 0.5899, 0.5524, 0.8637], ["B", 0.5236, 0.1197, 0.6296], ["O", 0.1431, 0.8569, 0.6098], ["B", 0.3402, 0.1868, 0.6322], ["O", 0.6508, 0.2847, 0.9633], ["O", 0.3041, 0.9294, 0.7495], ["O", 0.3379, 0.0301, 0.8704], ["O", 0.6633, 0.7597, 0.915], ["O", 0.1923, 0.2253, 0.7643], ["B", 0.4961, 0.7349, 0.6221], ["O", 0.8674, 0.7068, 0.9635], ["O", 0.0505, 0.688, 0.6446], ["B", 0.3617, 0.1322, 0.8886], ["O", 0.1959, 0.4052, 0.7932], ["Ti", 0.0227, 0.4997, 0.929], ["B", 0.9198, 0.8339, 0.9508], ["B", 0.8182, 0.0038, 0.6647], ["B", 0.399, 0.4158, 0.9491], ["B", 0.7623, 0.4636, 0.9029], ["O", 0.0229, 0.4627, 0.8057], ["O", 0.898, 0.1916, 0.965], ["O", 0.827, 0.2143, 0.6094], ["B", 0.3494, 0.179, 0.9371], ["O", 0.6693, 0.7858, 0.7473], ["O", 0.0999, 0.7073, 0.7578], ["O", 0.4488, 0.638, 0.7283], ["O", 0.3377, 0.0945, 0.9158], ["B", 0.8062, 0.8825, 0.7427], ["B", 0.061, 0.3665, 0.7991], ["O", 0.5989, 0.3365, 0.7286], ["O", 0.9114, 0.3866, 0.6559], ["B", 0.6076, 0.4544, 0.717]]}, "definitions": "The barrier for holes is the channel's valence edge less the insulator's, and that for electrons is the insulator's conduction edge less the channel's. By our own rule, the glass's valence edge passes over one filled level for every 20 anions, which in oxides usually puts it 0.2 to 0.7 eV under the highest, and with nitrogen can put it further. Its conduction edge passes over up to as many empty levels that are spread over fewer than ten atoms.", "notes_on_the_results": {"known_limit": "Against 12 measured cases on GaN and SiC, ten of this method's conduction edges were within about 0.8 eV, as often high as low. MgO's was about 3 eV too low, and that of an oxide of Al and Ti 1.5 eV too high. So a change in the barrier for electrons between insulators was no better than predicting none. "}, "run_times": ["r²SCAN and HSE06 on the channel's crystal (4 atoms): 11 s on 16 vCPUs (Intel Xeon).", "melt, quench and vibrations of the glass with PET-MAD, 6 runs (130 atoms): 2,050 to 2,421 s each on 4 vCPUs (Intel Xeon).", "r²SCAN relaxation of the glass in the DFT code, 6 runs (130 atoms): 234 to 874 s each on 16 vCPUs (AMD EPYC).", "levels of the glass in the DFT code, once with HSE06 and twice with dielectric-dependent PBE0, 6 runs (130 atoms): 256 to 439 s each on 16 vCPUs (AMD EPYC).", "melt and quench of the insulator on the channel with PET-MAD, 10 runs (307 atoms): 1,335 to 2,073 s each on 16 vCPUs (AMD EPYC, Intel Xeon).", "r²SCAN relaxation of the stack in the DFT code, 10 runs (397 atoms): 421 to 1,012 s each on 16 vCPUs (AMD EPYC, Intel Xeon)."]}